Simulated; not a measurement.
{"formula": "LaHICl", "space_group": "P6_3mc", "property": "orbital make-up of the electronic states", "method": {"name": "r²SCAN+rVV10, with Löwdin's projections of the states", "program": "our DFT code", "known_error": "In our tests on 61 crystals, our DFT code and VASP agreed within 0.05 eV on a centre and 1 point on a share nine times in ten, but another choice of orbitals often changes a share by 10 to 60% of itself, and typically moves a centre by 0.1 eV, or by 0.3 for an early metal's d and 0.7 for a metal's p."}, "notes": ["Our DFT code projects the states on free atoms' orbitals, made orthogonal by Löwdin's method, and our own script averages over energy, so counts and shares are approximate.", "A shell's centre is the mean energy of the middle 80% of its filled states, over all its element's atoms, and its marks are the means around their 10% and 90% points. Its count includes its share of the bonds, so a formally empty shell has one too.", "Energies are from the valence-band top, and states are counted down to −12 eV, or −17 for La 5d, I 5p and Cl 3p. A shell may have gaps between its marks, so its centre is a mean and needn't be a level. Weight in a distant band can pull a mark far out, and the centre too.", "The shares of the highest filled and the lowest empty state are means over any states that are degenerate with them. Those within 0.3 eV can differ, since a flatter band nearby can outweigh that state.", "The rest of the states lies in shells that aren't named, such as most elements' outer s, or in no orbital, as between the atoms. Most metals' empty p shells aren't projected on, so their neighbours' counts and shares take in part of that weight.", "The d shell of La is wide enough to take in part of the neighbours' states, so its weight in the filled states can be too high.", "The f shell of La is empty in the free atom, so its count is mixed in from other states, and its weight in the filled states depends much on the projection.", "r²SCAN puts the empty f levels of La too low, so their share of the lowest empty states can be too high.", "These states are calculated without spin–orbit coupling, which would split I 5p.", "The remaining notes are on the crystal's structure and ground state.", "The gap of a halide in r²SCAN+rVV10 is typically 25 to 35% too narrow, by our tests.", "With spin–orbit coupling a gap in r²SCAN+rVV10 is usually too narrow, so it needn't be nearer the real one than the gap without."], "values": {"filled_shells": {"La 5d": {"electrons_per_atom": 1.8, "centre_eV": null, "lower_mark_eV": null, "upper_mark_eV": -0.5}, "La 4f": {"electrons_per_atom": 0.2, "centre_eV": -1.16, "lower_mark_eV": -2.8, "upper_mark_eV": -0.3}, "H 1s": {"electrons_per_atom": 1.1, "centre_eV": -1.47, "lower_mark_eV": -3.4, "upper_mark_eV": -0.5}, "I 5p": {"electrons_per_atom": 5.2, "centre_eV": -1.07, "lower_mark_eV": -2.4, "upper_mark_eV": -0.3}, "Cl 3p": {"electrons_per_atom": 5.4, "centre_eV": -2.72, "lower_mark_eV": -3.4, "upper_mark_eV": -1.5}}, "shares_within_0.3_eV_of_the_valence_band_top_percent": {"I 5p": 77, "La 5d": 11, "H 1s": 7, "La 4f": 3, "Cl 3p": 2, "the rest": 1}, "shares_within_0.3_eV_of_the_conduction_band_bottom_percent": {"La 4f": 82, "La 5d": 13, "I 5p": 1, "Cl 3p": 1, "the rest": 3}, "shares_of_the_highest_filled_state_percent": {"I 5p": 71, "H 1s": 12, "La 5d": 7, "La 4f": 5, "Cl 3p": 3, "the rest": 1}, "shares_of_the_lowest_empty_state_percent": {"La 5d": 42, "La 4f": 42, "Cl 3p": 3, "I 5p": 1, "H 1s": 1, "the rest": 11}}, "structure": {"cell": {"a": 4.132, "c": 14.163}, "sites": [["La", "2a", 0, 0, 0], ["H", "2b", "1/3", "2/3", 0.0037], ["I", "2b", "1/3", "2/3", 0.6573], ["Cl", "2b", "1/3", "2/3", 0.3794]], "relaxed_in": "r²SCAN+rVV10", "starting_structure": "a calculated one from the Open Quantum Materials Database"}, "ground_state": {"method": "r²SCAN+rVV10", "program": "our DFT code", "energy_above_hull_meV_per_atom": 3, "magnetic_order": "none"}, "notes_on_the_results": {"notes": ["Part of La 5d lies far down, among the s bands, which pull its lower mark down to −9.6 eV, and can pull its centre too, which comes out at −2.31 eV, so neither is given as a value."]}, "run_times": {"this_property": ["Our DFT code, r²SCAN+rVV10 single point with density of states (8 atoms, 147 k-points, 1,024-point k-mesh for the density of states): 18 s on 16 vCPUs (Intel Xeon)."]}}